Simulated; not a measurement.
{"formula": "CsBiCr2O8", "space_group": "P-3", "property": "electric field gradients and quadrupole couplings", "method": {"name": "r²SCAN", "program": "dft", "known_error": "In our tests on 74 crystals, 83 quadrupole couplings of various elements lay typically 10% from the measured ones, and within 25% four times in five, though small ones can be far off."}, "notes": ["The gradients are for atoms at rest. Vzz is the tensor's principal value of largest size. A coupling is the size of eQVzz/h, for the isotope's tabulated quadrupole moment Q (Stone, IAEA, INDC(NDS)-0833, 2021, and for Bi arXiv:2503.19488). A site's number counts its element's sites in the structure's order. The gradients are calculated with harder PAW data than usual, which can change the gradients at elements other than Bi by about a tenth.", "Spin–orbit coupling is left out, which can move the gradients at and beside Bi. In our tests it moved some heavy elements' by next to nothing, and Bi's in Bi₂Se₃ by over half.", "The remaining notes are on the crystal's structure and ground state.", "With spin–orbit coupling a gap in r²SCAN is usually too narrow, so it needn't be nearer the real one than the gap without."], "structure": {"cell": {"a": 5.501, "c": 8.596}, "sites": [["Cs", "1a", 0, 0, 0], ["Bi", "1b", 0, 0, 0.5], ["Cr", "2d", "1/3", "2/3", 0.2702], ["O", "2d", "1/3", "2/3", 0.0842], ["O", "6g", 0.0758, 0.3601, 0.3324]], "relaxed_in": "r²SCAN", "starting_structure": "a calculated one from the Alexandria database"}, "values": {"sites": {"Cs": {"Vzz_1e21_V_per_m2": 1.86, "asymmetry": 0.0, "isotope": "133Cs", "quadrupole_coupling_size_MHz": 0.155, "highest_NQR_line_MHz": 0.033}, "Bi": {"Vzz_1e21_V_per_m2": -4.32, "asymmetry": 0.0, "Vzz_axis": "along c", "isotope": "209Bi", "quadrupole_coupling_size_MHz": 44.1, "highest_NQR_line_MHz": 7.35}, "Cr": {"Vzz_1e21_V_per_m2": -0.52, "asymmetry": 0.0, "isotope": "53Cr", "quadrupole_coupling_size_MHz": 1.89, "highest_NQR_line_MHz": 0.946}, "O1": {"Vzz_1e21_V_per_m2": 2.35, "asymmetry": 0.0, "isotope": "17O", "quadrupole_coupling_size_MHz": 1.45, "highest_NQR_line_MHz": 0.436}, "O2": {"Vzz_1e21_V_per_m2": 5.22, "asymmetry": 0.43, "isotope": "17O", "quadrupole_coupling_size_MHz": 3.23, "highest_NQR_line_MHz": 0.938}}}, "ground_state": {"method": "r²SCAN", "program": "dft", "energy_above_hull_meV_per_atom": 0, "magnetic_order": "none"}, "notes_on_the_results": {"notes": ["By Löwdin's projections, Bi's p orbital along the axis of Vzz holds 0.47 electrons, and the two across it 0.46 each on average. These counts move charge from anions to cations, so they compare only between sites with like neighbours, and to about 0.03 electron. In our tests an imbalance of under 0.2 electron followed the gradient poorly.", "The remaining notes are on the crystal's structure and ground state.", "Without spin–orbit coupling, a wide gap in r²SCAN of an oxide of Bi is typically within about 10% of the measured edge of absorption."]}, "run_times": {"this_property": ["r²SCAN single point with electric field gradients (12 atoms, 192 k-points, 800 eV cutoff): 31 s on 4 vCPUs (Intel Xeon).", "r²SCAN single point (12 atoms, 192 k-points): 13 s on 4 vCPUs (Intel Xeon).", "Together these used 2.9 vCPU-minutes."]}}